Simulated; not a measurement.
{"formula": "C13H15Cl2NO", "space_group": "P2_1", "property": "electric field gradients and quadrupole couplings", "method": {"name": "r²SCAN+rVV10", "program": "dft", "known_error": "In our tests on 74 crystals, 83 quadrupole couplings of various elements lay typically 10% from the measured ones, and within 25% four times in five, though small ones can be far off."}, "notes": ["The gradients are for atoms at rest. Vzz is the tensor's principal value of largest size. A coupling is the size of eQVzz/h, for the isotope's tabulated quadrupole moment Q (Stone, IAEA, INDC(NDS)-0833, 2021). A site's number counts its element's sites in the structure's order.", "Our tests had no ²H, and no ¹⁴N in a molecule. Where water or a CH₃, NH₃ or NH₄ group turns, a measured coupling is an average, and can be far smaller.", "The remaining notes are on the crystal's structure and ground state.", "In a crystal of molecules, the gap in r²SCAN+rVV10 was typically 35 to 45% narrower than by G₀W₀ in our tests."], "structure": {"cell": {"a": 8.294, "b": 5.119, "c": 14.743, "beta": 100.35}, "sites": [["C", "2a", -0.0004, 0, 0.3309], ["C", "2a", 0.152, 0.7793, 0.9081], ["C", "2a", 0.1491, 0.7428, 1.0013], ["C", "2a", 0.1638, 0.0712, 0.3886], ["C", "2a", 0.182, 0.9763, 0.4869], ["C", "2a", 0.2469, 0.6171, 0.8627], ["C", "2a", 0.2542, 0.3156, 0.3674], ["C", "2a", 0.24, 0.5424, 0.0498], ["C", "2a", 0.2571, 0.6579, 0.7621], ["C", "2a", 0.3081, 0.0545, 0.3398], ["C", "2a", 0.3399, 0.4203, 0.9125], ["C", "2a", 0.336, 0.3816, 1.0053], ["C", "2a", 0.3652, 0.8901, 0.7486], ["H", "2a", 0.0581, 0.8856, 0.6912], ["H", "2a", 0.0737, 0.869, 0.0355], ["H", "2a", 0.0803, 0.9357, 0.8708], ["H", "2a", 0.0951, 0.0753, 0.5228], ["H", "2a", 0.1599, 0.7662, 0.4882], ["H", "2a", 0.1979, 0.4452, 0.3126], ["H", "2a", 0.2345, 0.5093, 0.1217], ["H", "2a", 0.3049, 0.0142, 0.5248], ["H", "2a", 0.3074, 0.4806, 0.737], ["H", "2a", 0.3055, 0.0707, 0.7635], ["H", "2a", 0.332, 0.4113, 0.4246], ["H", "2a", 0.3855, 0.8984, 0.6776], ["H", "2a", 0.4169, 0.2958, 0.8787], ["H", "2a", 0.407, 0.2244, 0.0421], ["H", "2a", 0.4834, 0.8751, 0.7945], ["O", "2a", 0.0404, 0.2678, 0.6788], ["N", "2a", 0.0959, 0.6985, 0.7046], ["Cl", "2a", 0.2737, 0.9728, 0.222], ["Cl", "2a", 0.4947, 0.9219, 0.3985]], "relaxed_in": "r²SCAN+rVV10", "starting_structure": "a measured one from the Crystallography Open Database"}, "values": {"sites": {"C1": {"Vzz_1e21_V_per_m2": 3.23, "asymmetry": 0.27}, "C2": {"Vzz_1e21_V_per_m2": 2.74, "asymmetry": 0.16}, "C3": {"Vzz_1e21_V_per_m2": 3.06, "asymmetry": 0.07}, "C4": {"Vzz_1e21_V_per_m2": 1.81, "asymmetry": 0.2}, "C5": {"Vzz_1e21_V_per_m2": 1.33, "asymmetry": 0.08}, "C6": {"Vzz_1e21_V_per_m2": 2.65, "asymmetry": 0.46}, "C7": {"Vzz_1e21_V_per_m2": 1.83, "asymmetry": 0.51}, "C8": {"Vzz_1e21_V_per_m2": 2.86, "asymmetry": 0.19}, "C9": {"Vzz_1e21_V_per_m2": 3.06, "asymmetry": 0.37}, "C10": {"Vzz_1e21_V_per_m2": -5.61, "asymmetry": 0.37}, "C11": {"Vzz_1e21_V_per_m2": 2.78, "asymmetry": 0.18}, "C12": {"Vzz_1e21_V_per_m2": 3.14, "asymmetry": 0.08}, "C13": {"Vzz_1e21_V_per_m2": 0.95, "asymmetry": 0.2}, "H1": {"Vzz_1e21_V_per_m2": 3.24, "asymmetry": 0.19, "isotope": "2H", "quadrupole_coupling_size_MHz": 0.224, "highest_NQR_line_MHz": 0.179}, "H2": {"Vzz_1e21_V_per_m2": 2.84, "asymmetry": 0.06, "isotope": "2H", "quadrupole_coupling_size_MHz": 0.196, "highest_NQR_line_MHz": 0.15}, "H3": {"Vzz_1e21_V_per_m2": 2.86, "asymmetry": 0.07, "isotope": "2H", "quadrupole_coupling_size_MHz": 0.198, "highest_NQR_line_MHz": 0.152}, "H4": {"Vzz_1e21_V_per_m2": 2.75, "asymmetry": 0.03, "isotope": "2H", "quadrupole_coupling_size_MHz": 0.19, "highest_NQR_line_MHz": 0.144}, "H5": {"Vzz_1e21_V_per_m2": 2.81, "asymmetry": 0.02, "isotope": "2H", "quadrupole_coupling_size_MHz": 0.194, "highest_NQR_line_MHz": 0.147}, "H6": {"Vzz_1e21_V_per_m2": 2.82, "asymmetry": 0.05, "isotope": "2H", "quadrupole_coupling_size_MHz": 0.195, "highest_NQR_line_MHz": 0.149}, "H7": {"Vzz_1e21_V_per_m2": 2.9, "asymmetry": 0.06, "isotope": "2H", "quadrupole_coupling_size_MHz": 0.201, "highest_NQR_line_MHz": 0.154}, "H8": {"Vzz_1e21_V_per_m2": 2.82, "asymmetry": 0.05, "isotope": "2H", "quadrupole_coupling_size_MHz": 0.195, "highest_NQR_line_MHz": 0.148}, "H9": {"Vzz_1e21_V_per_m2": 2.67, "asymmetry": 0.06, "isotope": "2H", "quadrupole_coupling_size_MHz": 0.184, "highest_NQR_line_MHz": 0.141}, "H10": {"Vzz_1e21_V_per_m2": 2.78, "asymmetry": 0.04, "isotope": "2H", "quadrupole_coupling_size_MHz": 0.192, "highest_NQR_line_MHz": 0.146}, "H11": {"Vzz_1e21_V_per_m2": 2.86, "asymmetry": 0.05, "isotope": "2H", "quadrupole_coupling_size_MHz": 0.197, "highest_NQR_line_MHz": 0.151}, "H12": {"Vzz_1e21_V_per_m2": 2.83, "asymmetry": 0.02, "isotope": "2H", "quadrupole_coupling_size_MHz": 0.196, "highest_NQR_line_MHz": 0.148}, "H13": {"Vzz_1e21_V_per_m2": 2.88, "asymmetry": 0.06, "isotope": "2H", "quadrupole_coupling_size_MHz": 0.199, "highest_NQR_line_MHz": 0.152}, "H14": {"Vzz_1e21_V_per_m2": 2.87, "asymmetry": 0.06, "isotope": "2H", "quadrupole_coupling_size_MHz": 0.198, "highest_NQR_line_MHz": 0.152}, "H15": {"Vzz_1e21_V_per_m2": 2.83, "asymmetry": 0.03, "isotope": "2H", "quadrupole_coupling_size_MHz": 0.195, "highest_NQR_line_MHz": 0.148}, "O": {"Vzz_1e21_V_per_m2": -14.2, "asymmetry": 0.4, "isotope": "17O", "quadrupole_coupling_size_MHz": 8.81, "highest_NQR_line_MHz": 2.57}, "N": {"Vzz_1e21_V_per_m2": -6.89, "asymmetry": 0.27, "isotope": "14N", "quadrupole_coupling_size_MHz": 3.4, "highest_NQR_line_MHz": 2.79}, "Cl1": {"Vzz_1e21_V_per_m2": 37.9, "asymmetry": 0.03, "Vzz_axis": "towards a neighbouring C", "isotope": "35Cl", "quadrupole_coupling_size_MHz": 74.9, "highest_NQR_line_MHz": 37.5}, "Cl2": {"Vzz_1e21_V_per_m2": 37.0, "asymmetry": 0.01, "Vzz_axis": "towards a neighbouring C", "isotope": "35Cl", "quadrupole_coupling_size_MHz": 73.1, "highest_NQR_line_MHz": 36.6}}}, "ground_state": {"method": "r²SCAN+rVV10", "program": "dft", "energy_above_hull_meV_per_atom": 219, "magnetic_order": "none"}, "notes_on_the_results": {"notes": ["By Löwdin's projections, Cl1's p orbital along the axis of Vzz holds 1.24 electrons, and the two across it 1.94 each on average; Cl2's p orbital along the axis of Vzz holds 1.27 electrons, and the two across it 1.94 each on average. These counts move charge from anions to cations, so they compare only between sites with like neighbours, and to about 0.03 electron. In our tests such counts followed large changes of a gradient, but not always those of about 10%.", "The remaining notes are on the crystal's structure and ground state.", "Its volume ends 8% smaller than in the measured structure from which it began. The calculation leaves out thermal and zero-point expansion."]}, "run_times": {"this_property": ["r²SCAN+rVV10 single point with electric field gradients (64 atoms, 72 k-points): 31 s on 16 vCPUs (AMD EPYC).", "r²SCAN+rVV10 single point (64 atoms, 72 k-points): 44 s on 16 vCPUs (Intel Xeon).", "Together these used 20 vCPU-minutes."]}}